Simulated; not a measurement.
{"formula": "RbNa2Ag3As2", "space_group": "R-3m", "property": "spin–orbit splittings at the band edges", "method": {"name": "r²SCAN with spin–orbit coupling", "program": "dft", "known_error": "In our tests on 11 semiconductors with no atom heavier than tellurium, r²SCAN's split-off energies were typically 5% under the measured ones (in Carrier and Wei, arXiv:cond-mat/0403409), while its gaps are usually too narrow, and its spin splittings have had only one test against measurement (Sakano et al., arXiv:1205.3005)."}, "notes": ["The bands, and so the gap, were made self-consistent with spin–orbit coupling, with no atom moved.", "The crystal has an inversion, which with time reversal keeps every level twofold, so no band's spins are split.", "Coordinates of k are in the reciprocal axes of the conventional cell."], "caution": "The crystal's structure or ground state is in some doubt; see the notes after the results.", "values": {"r²SCAN_gap_without_the_coupling_eV": 0.79, "r²SCAN_gap_with_the_coupling_eV": 0.71, "valence_top_at": "zone-boundary point k = (0, 0, 1.5)", "conduction_bottom_at": "zone-boundary point k = (0, 0, 1.5)", "valence_spin_splitting_meV": 0, "valence_spin_splitting_coefficient_α_eV_Å": 0, "conduction_spin_splitting_meV": 0, "conduction_spin_splitting_coefficient_α_eV_Å": 0}, "structure": {"cell": {"a": 5.697, "c": 20.747}, "sites": [["Rb", "3a", 0, 0, 0], ["Na", "6c", 0, 0, 0.4099], ["Ag", "9d", 0.5, 0, 0.5], ["As", "6c", 0, 0, 0.2609]], "relaxed_in": "r²SCAN+rVV10", "starting_structure": "a calculated one, made by putting other elements into a structure from the Materials Project or the Crystallography Open Database and relaxing it with the learned potential PET-OMat"}, "ground_state": {"method": "r²SCAN+rVV10", "program": "dft", "energy_above_hull_meV_per_atom": 0, "magnetic_order": "none"}, "notes_on_the_results": {"notes": ["Without the coupling, neither edge is a threefold level that lies clear of the other bands, so no split-off energy is given.", "The remaining notes are on the crystal's structure and ground state.", "At its size, the gap in r²SCAN+rVV10 is typically 20 to 40% too narrow, by our tests, and can be under half the real one."]}, "run_times": {"this_property": ["r²SCAN single point, 2 runs (8 atoms): 10 s (4×4×4 k-mesh) and 18 s (245 k-points) on 4 vCPUs (Intel Xeon).", "r²SCAN single point with band energies, 2 runs (8 atoms, 196 k-points): 20 s (bands at 26 k-points) and 28 s (bands at 91 k-points) on 4 vCPUs (Intel Xeon).", "r²SCAN+SOC single point with band energies (8 atoms, 108 k-points, with a search for the band edges over many further k-points): 8 s on 16 vCPUs (AMD EPYC).", "Together these used 7.2 vCPU-minutes."]}}